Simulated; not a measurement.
{"formula": "CoMnO4", "space_group": "P-1", "property": "magnetic ordering temperature, exchange couplings and magnons", "method": {"name": "r²SCAN linear response, with a classical Monte Carlo", "program": "The DFT code and UppASD 6.0.2"}, "notes": ["These values belong to the calculated collinear order, which may well not be the real one, and another order would have others.", "The spins are turned slightly, with all the electrons free to relax, and the energy is mapped on E = −Σ J e·e over pairs of unit vectors, so a positive J favours parallel spins.", "The response leaves out the U with which the crystal was relaxed.", "The model leaves out anisotropy, which can hold a collinear order against a small gain.", "The Curie–Weiss temperature is much rougher than an ordering temperature, and can have the wrong sign where couplings compete.", "A coupling's neighbours are the number of such pairs that an atom of its first site has, on average.", "An element's sites are numbered as they come in the structure.", "The remaining notes are on the crystal's structure and ground state.", "In our tests on oxides, the gap in r²SCAN with a U missed measured ones by 0.5 eV on average, and was about as often too wide as too narrow.", "r²SCAN+U can choose the wrong magnetic order, or give one to a crystal that really has none.", "With a U, an order of the d orbitals can distort a crystal far more than it really does."], "caution": "Some of these results are doubtful; see the notes after them.", "structure": {"cell": {"a": 2.861, "b": 4.279, "c": 4.375, "alpha": 89.84, "beta": 89.17, "gamma": 89.18}, "sites": [["Co", "1a", 0, 0, 0], ["Mn", "1h", 0.5, 0.5, 0.5], ["O", "2i", 0.0005, 0.2922, 0.6867], ["O", "2i", 0.4928, 0.797, 0.8189]], "relaxed_in": "r²SCAN+U (U = 2.3 eV on Co and 1.7 eV on Mn)", "starting_structure": "a calculated one from the Materials Project"}, "values": {"neel_temperature_K": null, "mean_field_temperature_K": null, "curie_weiss_temperature_K": -184, "model_keeps_the_order": false, "magnon_bandwidth_meV": null, "mean_spins_with_what_they_induce_μB": {"Co": 0.9, "Mn": 2.78}, "chief_couplings": [{"pair": "Co–Co", "distance_Å": 2.86, "neighbours": 2, "spins": "opposed", "J_meV": 7.0}, {"pair": "Co–Co", "distance_Å": 5.19, "neighbours": 2, "spins": "parallel", "J_meV": -1.8}, {"pair": "Co–Co", "distance_Å": 5.19, "neighbours": 2, "spins": "opposed", "J_meV": -0.1}, {"pair": "Mn–Mn", "distance_Å": 2.86, "neighbours": 2, "spins": "opposed", "J_meV": -7.9}, {"pair": "Mn–Mn", "distance_Å": 4.28, "neighbours": 2, "spins": "parallel", "J_meV": -1.6}, {"pair": "Mn–Mn", "distance_Å": 6.11, "neighbours": 2, "spins": "opposed", "J_meV": -3.6}, {"pair": "Co–Mn", "distance_Å": 3.35, "neighbours": 2, "spins": "opposed", "J_meV": -10.2}, {"pair": "Co–Mn", "distance_Å": 3.37, "neighbours": 4, "spins": "half opposed", "J_meV": -3.1}, {"pair": "Co–Mn", "distance_Å": 3.41, "neighbours": 2, "spins": "parallel", "J_meV": -0.01}]}, "ground_state": {"method": "r²SCAN+U", "program": "dft", "energy_above_hull_meV_per_atom": 96, "magnetic_order": "antiferromagnetic"}, "notes_on_the_results": {"notes": ["In this calculation it is an insulator, with a gap of 0.25 eV. That is judged on a k-mesh, between whose points so narrow a gap may close. The moment on O2 (0.14 μB) counts as induced, and not as a spin. Induced moments are by Hirshfeld's partitioning.", "All of one atom's couplings add up to: Co +9.02, Mn +48.6 meV. In such a sum each counts as positive where it favours this order. The model fades them out between 7 and 14 Å, and each sum is of the faded ones, though the chief couplings are given whole. In the model, parallel spins lie 38 meV per spin above this order, with the structure held.", "Cooled in UppASD, the model ends in a spiral or canted state, 1.2 meV per spin below this order. That gain is 7.4% of the cooled state's energy. In that state the Co–Co pairs at 2.86 Å that are opposed in this order have a mean cosine of +0.22, and the Co–Mn pairs at 3.35 Å that are opposed in this order have a mean cosine of −0.69.", "In a classical Monte Carlo (UppASD) the cooled state orders at 83 K, against 145 K in mean field. Since that state isn't the collinear order that was calculated, neither of its temperatures is given as a value. Couplings from small turns may not hold so far from the calculated order, so they suggest only that turning some spins would lower it.", "The response is on a k-mesh of 140 points, with a smearing of 0.05 eV.", "With the same couplings, quantum spins that all had one S would have mean-field and Curie–Weiss temperatures (S + 1)/S times as large as these classical ones. But the model's moments differ in size, and if the real spins do too, no such factor holds.", "For Cr, Mn, Fe and Ni, r²SCAN's couplings are usually too strong (judging by Alaei et al., arXiv:2504.15764). Classical spins order too low, which partly hides that in the temperature.", "The remaining notes are on the crystal's structure and ground state.", "The crystal's relaxation began in space group Imma with 12 atoms in the primitive cell, and didn't keep that symmetry.", "The pattern of the opposed spins is in doubt, since the order that was lowest in rougher runs seems to lack a change of structure by which the ground state gained."]}, "run_times": {"this_property": ["r²SCAN single point (24 atoms, 80 k-points, spin-polarised, light settings): 28 s on 16 vCPUs (Intel Xeon).", "r²SCAN single point with exchange couplings (24 atoms, 140 k-points, spin-polarised): 22 min on 16 vCPUs (Intel Xeon).", "UppASD, classical Heisenberg Monte Carlo temperature scan with the model's ground state (8 spins and 1,720 couplings per cell, supercells of some thousands of spins): 4.3 min on 2 vCPUs (AMD EPYC).", "Together these used 6.1 vCPU-hours."]}}